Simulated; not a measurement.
{"formula": "PdSb", "space_group": "P6_3/mmc", "property": "surface energy and work function", "of": {"face": "(1 0 -1 0)", "termination": "Sb, with 2 Pd at 1.19 Å beneath it as cut"}, "method": {"name": "r²SCAN on a slab", "program": "dft", "known_error": "In our r²SCAN tests, work functions were 0.2 eV too low on average and up to 0.7 (37 faces of 16 crystals), and five elements' mean surface energies within 21% of measurement; compounds' are untested."}, "notes": ["The surface stress is rough: in our test on one face of a metal, it went from 0.8 to 1.9 N/m with the mesh and the thickness.", "The cut breaks 17.3 Pd–Sb (2.76 Å) bonds per nm², for the two new faces together.", "The slab is bare and stoichiometric. A learned potential (PET-OMat) chose its cut and starting positions, from which r²SCAN relaxed it. A reconstruction may have been missed, and no other thickness was tried.", "The values leave out spin–orbit coupling."], "values": {"surface_energy_J_per_m2": 0.74, "work_function_eV": 4.68, "tensile_surface_stress_averaged_over_directions_N_per_m": 0.6, "outer_atoms_move_out_from_slab_middle_A": {"Sb": -0.15}}, "structure": {"cell": {"a": 4.11, "c": 5.641}, "sites": [["Pd", "2a", 0, 0, 0], ["Sb", "2c", "1/3", "2/3", 0.25]], "relaxed_in": "r²SCAN", "starting_structure": "a measured one from the Crystallography Open Database", "slab": {"atoms": 32, "thickness_A": 14.2, "surface_cell": {"a": 5.64, "b": 8.22, "gamma": 90.0}}}, "ground_state": {"method": "r²SCAN", "program": "dft", "energy_above_hull_meV_per_atom": 0, "magnetic_order": "none"}, "notes_on_the_results": {"notes": ["Relaxing doubles the face's cell."]}, "run_times": {"this_property": ["The learned potential PET-OMat, first guess at the structure, which DFT may not use (4 atoms): 10 s on 4 vCPUs (AMD EPYC).", "The learned potential PET-OMat, screening and relaxations of candidate slabs, 3 runs (at most 112 atoms): from 22 s (1 face) to 3.1 min (13 faces) on 16 vCPUs, summing to 4.7 min.", "r²SCAN relaxation in a fixed cell, 5 runs (cell with vacuum): from 7 s (12 atoms, 81 k-points, 4 steps) to 2.2 min (40 atoms, 27 k-points, 7 steps) on 16 vCPUs, summing to 3.9 min.", "r²SCAN single point, 6 runs: from 10 s (8 atoms, 1,344 k-points) to 55 s (40 atoms, 70 k-points, cell with vacuum) on 16 vCPUs (AMD EPYC), summing to 3.0 min.", "r²SCAN single point, 4 runs: from 15 s (4 atoms, 2,352 k-points) to 2.8 min (8 atoms, 1,540 k-points) on 4 vCPUs (Intel Xeon), summing to 5.1 min.", "Together these used 3.4 vCPU-hours.", "These runs were for 5 cuts of its faces together."]}}